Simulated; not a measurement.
{"formula": "Mg3Al14O24", "space_group": "Cm", "property": "Pockels effect", "method": {"name": "r²SCAN perturbation theory for χ⁽²⁾, the Raman tensors, the Born charges and the vibrations at Γ, in a clamped cell at 0 K and at low optical frequency", "program": "The DFT code, with our own scripts for combining those by Veithen, Gonze and Ghosez's formula", "known_error": "In our tests on ten bulk crystals with gaps over 1.5 eV in r²SCAN, a main entry was typically 16% from the measured one and 0.6 to 1.3 times it, but three or four times off against films of AlN and GaN, and other entries were rougher."}, "notes": ["r is in Voigt's notation, with x along a, y along b and z normal to both. Symmetry gives the entries that aren't listed, and all change sign in the inverted crystal.", "Each largest value is over all polarisations of the light and directions of the field. The field's sense, which isn't given, is the one that makes r positive, and its parts' signs follow that.", "A field E changes the refractive index n by −n³rE/2.", "The electrons' and the ions' parts are given for the six largest entries only.", "The remaining notes are on the crystal's structure and ground state.", "The gap in r²SCAN is typically 20 to 30% too narrow, by our tests."], "structure": {"cell": {"a": 18.573, "b": 5.679, "c": 8.019, "beta": 114.62}, "sites": [["Mg", "2a", 0, 0, 0], ["Mg", "2a", 0.1724, 0, 0.4174], ["Mg", "2a", 0.5067, 0, 0.755], ["Al", "2a", 0.0913, 0, 0.7106], ["Al", "2a", 0.3333, 0, 0.3383], ["Al", "2a", 0.4166, 0, 0.0467], ["Al", "2a", 0.588, 0, 0.2076], ["Al", "2a", 0.668, 0, 0.672], ["Al", "2a", 0.752, 0, 0.3736], ["Al", "2a", 0.8396, 0, 0.0851], ["Al", "2a", 0.9195, 0, 0.5448], ["Al", "4b", 0.004, 0.2481, 0.3804], ["Al", "4b", 0.1732, 0.2453, 0.0374], ["Al", "4b", 0.3337, 0.242, 0.7231], ["O", "2a", 0.0773, 0, 0.462], ["O", "2a", 0.0963, 0, 0.953], ["O", "2a", 0.2467, 0, 0.1356], ["O", "2a", 0.2669, 0, 0.6333], ["O", "2a", 0.4134, 0, 0.8079], ["O", "2a", 0.4235, 0, 0.2989], ["O", "2a", 0.5816, 0, 0.4526], ["O", "2a", 0.5979, 0, 0.9872], ["O", "2a", 0.7517, 0, 0.1263], ["O", "2a", 0.7557, 0, 0.6238], ["O", "2a", 0.9064, 0, 0.7604], ["O", "2a", 0.9242, 0, 0.3048], ["O", "4b", 0.0005, 0.2216, 0.608], ["O", "4b", 0.0052, 0.2798, 0.151], ["O", "4b", 0.1614, 0.2519, 0.7937], ["O", "4b", 0.1711, 0.2807, 0.279], ["O", "4b", 0.3358, 0.2706, 0.4615], ["O", "4b", 0.3471, 0.2528, 0.9654]], "relaxed_in": "r²SCAN", "starting_structure": "a calculated one from the Materials Project"}, "values": {"largest_r_pm_per_V": 0.17, "largest_n3r_pm_per_V": 0.88, "largest_n3r_over_the_permittivity_along_the_field_pm_per_V": 0.1, "of_the_largest_r": {"light_polarised": "at θ = 52° from z and φ = 0° from x", "field": "at θ = 5° from z and φ = 180° from x", "electrons_part_pm_per_V": 0.05, "ions_part_pm_per_V": 0.12, "clamped_permittivity_along_the_field": 8.57}, "r_pm_per_V": {"r13": 0.11, "r33": 0.09, "r53": 0.07, "r31": 0.06, "r42": -0.06, "r11": -0.05, "r62": 0.04, "r23": -0.03, "r21": 0.02, "r51": 0.0}, "electrons_parts_pm_per_V": {"r13": 0.01, "r33": 0.02, "r53": 0.04, "r31": 0.04, "r42": -0.04, "r11": -0.02}, "ions_parts_pm_per_V": {"r13": 0.1, "r33": 0.07, "r53": 0.04, "r31": 0.03, "r42": -0.01, "r11": -0.03}, "refractive_indices_for_light_polarised": {"at θ = 85° from z and φ = 180° from x": 1.707, "along b": 1.715, "at θ = 5° from z and φ = 0° from x": 1.716}}, "ground_state": {"method": "r²SCAN", "program": "dft", "energy_above_hull_meV_per_atom": 21, "magnetic_order": "none"}, "notes_on_the_results": {"notes": ["The electrons' response keeps r²SCAN's own gap, which is about 5.4 eV on its k-mesh, though a mesh can miss the band edges. The cell is clamped, as above its acoustic resonances, so the part that a piezoelectric strain adds is left out.", "The product n³r is largest for about the same light and field as r.", "The ratio of n³r to the clamped permittivity along the field is largest for about the same light and field as r."]}, "run_times": {"this_property": ["r²SCAN DFPT Raman tensors and χ⁽²⁾ with their ground state (41 atoms, 18 k-points, 48-point k-mesh for the density and further k-points of its own for the field's response): 2.1 min on 16 vCPUs (AMD EPYC).", "r²SCAN DFPT Γ-point phonons, permittivity and Born charges with their ground state (41 atoms, 24 k-points, further k-points of its own for the field's response): 1.9 min on 16 vCPUs (AMD EPYC).", "Together these used 63 vCPU-minutes."]}}